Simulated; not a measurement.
{"step": "CHCHCC(O)CH2CH2CC* + O* → CCHCC(O)CH2CH2CC* + OH*", "face": "Ir(100)", "about": "Part of a network of reactions for the thermal atomic layer deposition of Ir on itself. The slab was cut from the crystal at rev-vdW-DF2's lattice (a = 3.859 Å), and is 7.7 Å thick, with its lowest 60% of atoms held. In rev-vdW-DF2 its surface energy is 22% above that of the lowest face that was tried, (111). In rev-vdW-DF2's tests of this slab with Cl, CO and an adatom, a finer k-mesh than the energies' moved an energy of adsorption by up to 0.009 eV (0.5%), a wider cell (where the site was the same) by 0.02 eV (0.9%), and more held layers by 0.06 eV (3.3%), where the percentages are of those energies' mean size. This face is as it was cut. A real clean Ir(100) takes on a denser, nearly hexagonal top layer, which many adsorbates undo, and which wasn't calculated.", "method": "Plane-wave PAW DFT in our DFT code. rev-vdW-DF2 made the structures and vibrations, from starts that learned potentials proposed, and r²SCAN+rVV10, optB88-vdW and RPBE are single points on those structures. optB88-vdW is close kin to rev-vdW-DF2, so their agreement shows little, and RPBE has no dispersion, so it binds large fragments too weakly. A star marks what is adsorbed. Each fragment is alone in its cell on a clean face, where a film that grows is crowded and rough. Energies are electronic, with no zero-point energy unless they say so. The slab is Ir125, with its lowest 75 atoms held, in a cell of 1.86 nm² by 25 Å, with a dipole correction. Its k-mesh is 2×2 shifted for structures and 3×3 shifted for energies, which are extrapolated from a Gaussian smearing of 0.2 eV. Each energy had a search for lower electronic states. rev-vdW-DF2's also tested for a magnet, and the other methods have spin only where it found one. Wavenumbers are with the slab held still, so by the reduced mass the stretch of a bond to one of its atoms is too low, by up to about half where that atom is much the lighter. Reactants and products are each at their lowest found, and apart, from runs that aren't among those timed here. Atoms count as bonded within 1.22 times the sum of their covalent radii plus 0.1 Å, and hollows of different stacking aren't told apart.", "search": "The learned potential PET-MAD began 18 scans and 40 guesses with the bonds half made, and refined the lowest, which it also tried at 24 other places. Another learned potential climbed from 32 copies of the lowest tops. DFT tried 4 of the lowest paths, and a lower one may exist. Moves between sites and conformers are taken to be faster than the step. One calculator jumped between all these structures, which is the likely cause of any warning on its trajectory's energy.", "known_errors": ["Against 15 barriers of small molecules on Ru, Rh, Ir and NiAl, derived from measurements (three are those of functionals that match molecular beams, one of them RPBE), the mean absolute error was 0.41 eV (46% of the mean size) in rev-vdW-DF2, 0.50 (55%) in r²SCAN+rVV10, 0.35 (39%) in optB88-vdW and 0.16 (18%) in RPBE. On average rev-vdW-DF2 put the 7 from the gas 0.56 eV (77%) too low, the 5 splittings on the surface 0.29 eV (31%) too low and the 3 recombinations 0.28 eV (22%) too high. In rev-vdW-DF2, 29 differences between them of over 0.2 eV (0.87 on average) were 58% off, and 86% had the right sign. So rev-vdW-DF2 missed our pass mark (0.2 eV and 25%, with differences under 50% off and 85% right in sign). RPBE met it. Trends between faces are barely tested. No measured case had a halogen, a precursor or a large ligand, or was on Mo or a silicide.", "A random 162 steps were searched again on PET-MAD alone, about three times as hard and from another seed. In rev-vdW-DF2 its top was over 0.1 eV lower (about 14% of a typical barrier) in 24, and that much higher in 11. Only 10 of the lower ones were converged saddles that lead to the products, and those were at most 0.5 eV lower.", "As a test of the program alone, VASP made r²SCAN+rVV10 single points on the same structures for 1099 steps of smaller fragments without spin. Its barriers differed from our DFT code's by a mean 0.004 eV (0.6% of their mean size), and by at most 0.03."], "outcome": "The top is a saddle that was converged on DFT's forces, with a negative curvature along its mode. DFT relaxations from its two sides gave the structures before and after it. Those could stop at 0.05 eV/Å, so either may be a shelf and no true minimum.", "top_above_the_reactants_eV": {"rev-vdW-DF2": 0.94, "r²SCAN+rVV10": 1.02, "optB88-vdW": 1.02, "RPBE": 0.95, "range": "0.08 eV, 8% of their mean size (0.08 eV without RPBE)"}, "reaction_energy_eV": {"rev-vdW-DF2": 0.33, "r²SCAN+rVV10": 0.42, "optB88-vdW": 0.38, "RPBE": 0.2, "range": "0.22 eV, 66% of their mean size (0.09 eV without RPBE)", "signs": "agree"}, "rates": {"about": "By transition-state theory, at kT/h over the highest in free energy of the top and the two sides, with no tunnelling, diffusion or count of equivalent paths. Where two fragments meet, a constant is per site, and is to be multiplied by both coverages. The adsorbate's atoms vibrate harmonically on a rigid slab, with imaginary modes and those under 50 cm⁻¹ raised to that, which understates the entropy of what is loosely bound.", "°C": [200, 300, 400], "forward": {"rev-vdW-DF2_zero_point_change_to_the_top_eV": -0.15, "rev-vdW-DF2_prefactor_over_the_top_at_300_°C_per_s": "5.0e+12", "log10_rate_constant_per_s": {"rev-vdW-DF2": [4.3, 5.8, 6.8], "r²SCAN+rVV10": [3.3, 5.0, 6.2], "optB88-vdW": [3.3, 5.0, 6.2], "RPBE": [4.1, 5.6, 6.7], "range": [1.0, 0.8, 0.6], "range_without_RPBE": [1.0, 0.8, 0.6]}}, "backward": {"rev-vdW-DF2_zero_point_change_to_the_top_eV": -0.13, "rev-vdW-DF2_prefactor_over_the_top_at_300_°C_per_s": "3.7e+12", "log10_rate_constant_per_s": {"rev-vdW-DF2": [7.5, 8.4, 9.0], "r²SCAN+rVV10": [7.5, 8.4, 9.1], "optB88-vdW": [7.0, 8.0, 8.7], "RPBE": [5.9, 7.1, 7.9], "range": [1.6, 1.3, 1.2], "range_without_RPBE": [0.5, 0.4, 0.4]}}}, "in_rev-vdW-DF2": {"apart": {"CHCHCC(O)CH2CH2CC*": "C to 2 Ir (×4); C to 1 Ir; O to 2 Ir", "O*": "O to 2 Ir", "CCHCC(O)CH2CH2CC*": "C to 2 Ir (×4); C to 1 Ir (×2); O to 1 Ir", "OH*": "O to 2 Ir"}, "along_the_path": {"before": {"eV_against_the_top_on_the_structures_mesh": -0.88, "parting_C14–H15_Å": 1.1, "forming_H15–O16_Å": 2.36, "bonded": "C to 2 Ir (×4); C to 1 Ir; O to 2 Ir (×2)"}, "top": {"eV_against_the_top_on_the_structures_mesh": 0.0, "parting_C14–H15_Å": 1.41, "forming_H15–O16_Å": 1.22, "bonded": "C to 3 Ir; C to 2 Ir (×3); C to 1 Ir; O to 2 Ir (×2)"}, "after": {"eV_against_the_top_on_the_structures_mesh": -0.35, "parting_C14–H15_Å": 2.32, "forming_H15–O16_Å": 0.98, "bonded": "C to 3 Ir; C to 2 Ir (×3); C to 1 Ir (×2); O to 2 Ir (×2)"}}, "at_the_top": {"bonds_to_the_slab_Å": {"C1–Ir(s)": [1.93, 2.04, 2.44], "C2–Ir(s)": [2.1, 2.12], "C9–Ir(s)": [2.19], "O10–Ir(s)": [2.16, 2.19], "C11–Ir(s)": [2.01, 2.12], "C14–Ir(s)": [2.02, 2.05], "O16–Ir(s)": [2.03, 2.03]}, "own_bonds_Å": {"C1–C2": 1.4, "C2–C3": 1.51, "C3–C6": 1.53, "C6–C9": 1.52, "C9–O10": 1.39, "C9–C11": 1.44, "C11–C12": 1.47, "C12–C14": 1.43, "H15–O16": 1.22}, "bader_charge_e": -1.76, "bader_charges_e": {"C1": -0.32, "C2": -0.21, "C3": 0.07, "C6": 0.06, "C9": 0.47, "O10": -0.95, "C11": -0.25, "C12": -0.03, "C14": -0.41, "O16": -0.85}, "work_function_eV": {"clean": 5.81, "with_it": 5.13}, "d_band_centre_of_the_bonded_atoms_when_clean_eV": -2.03, "largest_move_of_a_slab_atom_Å": 0.25, "wavenumbers_cm-1": "1436i 148 179 197 234 259 287 321 353 368 374 390 404 422 445 480 491 518 533 557 583 659 682 752 816 833 893 942 997 1013 1085 1128 1159 1170 1185 1249 1282 1303 1312 1339 1344 1410 1417 2931 2939 2975 2988 3022", "structure_Å": "C1 0.00 0.00 1.20; C2 -1.31 -0.14 1.68; C3 -1.73 -0.45 3.10; H4 -0.86 -0.91 3.60; H5 -1.96 0.48 3.65; C6 -2.93 -1.40 3.11; H7 -3.01 -1.92 4.08; H8 -3.87 -0.84 2.96; C9 -2.86 -2.42 1.99; O10 -4.13 -2.88 1.64; C11 -1.68 -3.16 1.59; C12 -0.34 -3.51 2.08; H13 -0.27 -4.22 2.92; C14 0.85 -2.94 1.53; H15 2.23 -2.96 1.81; O16 3.42 -2.94 1.52; Ir(s) -1.84 1.16 0.09; Ir(s) 0.90 -1.48 0.13; Ir(s) 0.99 1.21 0.06; Ir(s) -1.87 -1.54 0.23; Ir(s) -4.52 -4.35 0.06; Ir(s) -4.57 -1.51 0.03; Ir(s) -1.81 -4.40 0.02; Ir(s) 0.90 -4.38 0.08; Ir(s) 3.67 -4.35 0.09; Ir(s) 3.65 -1.52 0.09"}}, "notes": ["Whatever has over nine atoms other than H is in a wider cell than the rest. Each energy is taken against its own cell's clean slab."], "run_times": ["a search for a fragment's poses with the learned potential PET-MAD (140 atoms): 1,066 s on 16 vCPUs (AMD EPYC).", "a search for a step's saddles with the learned potential PET-MAD (141 atoms): 734 s on 16 vCPUs (Intel Xeon).", "rev-vdW-DF2 search for a saddle and its ends in our DFT code, with the learned potential PET-MAD choosing the steps, 2 runs (141 atoms): 872 to 1,604 s each on 16 vCPUs (AMD EPYC).", "rev-vdW-DF2 relaxation of a slab in our DFT code (125 atoms): 186 s on 16 vCPUs (Intel Xeon).", "a run of our DFT code that needed more memory, 2 runs (125 to 141 atoms): 304 to 450 s each on 16 vCPUs (AMD EPYC, Intel Xeon).", "rev-vdW-DF2 single point on a slab in our DFT code, with a search for lower electronic states, 2 runs (125 to 141 atoms): 462 to 863 s each on 32 vCPUs (AMD EPYC, Intel Xeon).", "r²SCAN+rVV10 single point on a slab in our DFT code, with a search for lower electronic states, 2 runs (125 to 141 atoms): 405 to 433 s each on 16 vCPUs (AMD EPYC).", "optB88-vdW single point on a slab in our DFT code, with a search for lower electronic states, 2 runs (125 to 141 atoms): 155 to 183 s each on 16 vCPUs (AMD EPYC).", "RPBE single point on a slab in our DFT code, with a search for lower electronic states, 2 runs (125 to 141 atoms): 133 to 231 s each on 16 vCPUs (AMD EPYC, Intel Xeon).", "rev-vdW-DF2 single point on a slab in our DFT code, with a search for lower electronic states (125 atoms): 291 s on 16 vCPUs (Intel Xeon).", "searches for saddles and their ends with a learned potential, and not DFT (141 atoms): 17 s on one shared H100.", "rev-vdW-DF2 force constants of an adsorbate by finite differences in our DFT code, 3 runs (141 atoms): 1,706 to 4,122 s each on 16 vCPUs (AMD EPYC, Intel Xeon)."]}